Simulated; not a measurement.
{"formula": "WP2", "space_group": "Cmc2_1", "property": "electric field gradients and quadrupole couplings", "method": {"name": "r²SCAN", "program": "dft", "known_error": "In our tests on 74 crystals, 83 quadrupole couplings of various elements lay typically 10% from the measured ones, and within 25% four times in five, though small ones can be far off."}, "notes": ["The gradients are for atoms at rest. Vzz is the tensor's principal value of largest size. A site's number counts its element's sites in the structure's order.", "Spin–orbit coupling is left out, which can move the gradients at and beside W. In our tests it moved some heavy elements' by next to nothing, and Bi's in Bi₂Se₃ by over half.", "We haven't compared a gradient at W with measurement, so the known error doesn't cover it.", "The remaining notes are on the crystal's structure and ground state.", "A real form can lie above another if it is made at high pressure or temperature. DFT can also misrank two forms, as r²SCAN puts rutile above anatase, and hcp Co above bcc."], "caution": "Some of these results are doubtful; see the notes after them.", "values": {"sites": {"W": {"Vzz_1e21_V_per_m2": 15.1, "asymmetry": 0.87}, "P1": {"Vzz_1e21_V_per_m2": 4.74, "asymmetry": 0.69, "Vzz_axis": "towards a neighbouring P"}, "P2": {"Vzz_1e21_V_per_m2": 1.91, "asymmetry": 0.64, "Vzz_axis": "towards a neighbouring P"}}}, "structure": {"cell": {"a": 3.184, "b": 11.17, "c": 4.99}, "sites": [["W", "4a", 0, 0.0934, 0], ["P", "4a", 0, 0.2994, 0.1986], ["P", "4a", 0, 0.4308, 0.8815]], "relaxed_in": "r²SCAN", "starting_structure": "a measured one from the Crystallography Open Database"}, "ground_state": {"method": "r²SCAN", "program": "dft", "energy_above_hull_meV_per_atom": 15, "magnetic_order": "none"}, "notes_on_the_results": {"notes": ["By Löwdin's projections, P1's p orbital along the axis of Vzz holds 1.02 electrons, and the two across it 1.25 each on average; P2's p orbital along the axis of Vzz holds 1.06 electrons, and the two across it 1.19 each on average. These counts move charge from anions to cations, so they compare only between sites with like neighbours, and to about 0.03 electron. In our tests such counts followed large changes of a gradient, but not always those of about 10%.", "At W, a coarser mesh of k-points may change the gradient by up to a quarter, or by 0.04 × 10²¹ V/m² where it is small.", "Where the asymmetry is near 1, Vzz's sign and axis say little.", "The remaining notes are on the crystal's structure and ground state.", "The crystal lies 15 meV per atom above another structure of this formula, one from our own calculations in space group P-6m2."]}, "run_times": {"this_property": ["r²SCAN single point with electric field gradients (6 atoms, 4,680 k-points): 13 s on 16 vCPUs (AMD EPYC).", "r²SCAN single point with electric field gradients (6 atoms, 2,058 k-points): 29 s on 4 vCPUs (AMD EPYC).", "r²SCAN single point (6 atoms, 1,080 k-points): 19 s on 4 vCPUs (AMD EPYC).", "Together these used 6.7 vCPU-minutes."]}}